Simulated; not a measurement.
{"formula": "Ba10N5ICl4", "space_group": "R-3m", "property": "refractive index and optical absorption", "method": {"name": "r²SCAN+rVV10 by independent particles, moved to HSE06's gap, without excitons, local fields, phonons or spin–orbit coupling", "program": "dft", "known_error": "In our tests on 54 crystals with direct gaps over 1.2 eV, it missed the refractive index measured below the gap by 3% on average, while Abbe numbers were about a quarter too high, and absorption near the edge was often only half the measured."}, "notes": ["If p, d or f levels of I form a band edge, spin–orbit coupling mixes them, which can brighten a weak or forbidden transition, though not one that parity forbids, and can shrink the spread between polarisations.", "The onsets share the error of HSE06's gap. In our tests on 150 semiconductors to which it gave 1 to 4 eV, HSE06 missed the measured gap by 0.3 eV on average, and was up to about 1 eV too narrow in ionic ones.", "Coordinates of k are in the reciprocal axes of the conventional cell.", "The remaining notes are on the crystal's structure and ground state.", "The gap in r²SCAN+rVV10 is typically 20 to 30% too narrow, by our tests."], "caution": "Some of these results are doubtful; see the notes after them.", "structure": {"cell": {"a": 4.097, "c": 115.808}, "sites": [["Ba", "6c", 0, 0, 0.0526], ["Ba", "6c", 0, 0, 0.1431], ["Ba", "6c", 0, 0, 0.2554], ["Ba", "6c", 0, 0, 0.346], ["Ba", "6c", 0, 0, 0.4511], ["N", "3a", 0, 0, 0], ["N", "6c", 0, 0, 0.2029], ["N", "6c", 0, 0, 0.3986], ["I", "3b", 0, 0, 0.5], ["Cl", "6c", 0, 0, 0.0978], ["Cl", "6c", 0, 0, 0.3007]], "relaxed_in": "r²SCAN+rVV10", "starting_structure": "a guess, made by putting other elements into another crystal's structure, and relaxing or resizing it with learned potentials"}, "values": {"refractive_index_at_long_wavelengths": 2.2, "electronic_permittivity": 4.82, "refractive_index_at_589_nm": 2.38, "birefringence_at_long_wavelengths": 0.012, "birefringence_at_589_nm": 0.002, "abbe_number": null, "onset_of_direct_absorption_at_1_per_μm_eV": 2.34, "onset_above_band_gap_eV": 0.44, "onset_of_direct_absorption_at_10_per_μm_eV": 2.97, "direct_absorption_at_589_nm_per_μm": 0.22, "efficiency_of_an_ideal_solar_cell_0.5_μm_thick_by_direct_absorption_percent": 13.9}, "ground_state": {"method": "r²SCAN+rVV10", "program": "dft", "energy_above_hull_meV_per_atom": 1, "magnetic_order": "none"}, "notes_on_the_results": {"notes": ["Every transition is moved up by 0.72 eV, which makes the least direct gap 1.90 eV, as in HSE06. That is also its band gap.", "The transition across r²SCAN+rVV10's least direct gap, at the zone-boundary point k = (0, 0.5, 1), is weak: its Kane energy 2|p|²/m is 0.01 eV, as a mean over polarisations (0.01 across c and 0.02 along c). No transition at that point up to 3.0 eV higher has a mean Kane energy of 1 eV.", "Direct absorption that is under 1 per μm, but can still matter in a thick piece, begins at the least direct gap of 1.90 eV.", "Some polarisation reaches 1 per μm at 2.29 eV, and at 2.60 eV all of them do, a spread of 0.31 eV. By axis, it is first reached at 2.29 eV across c and 2.60 eV along c.", "Up to 9 eV, the mean ε₂, smoothed by 0.1 eV, has peaks of 2.8 at 3.5 eV, 5.2 at 5.0 eV and 4.9 at 7.3 eV.", "Light of 589 nm lies above the direct gap, so the index there is the real part of a complex one, which we haven't tested and which can change fast with the wavelength. The mean index rises by 0.1949 from 656 to 486 nm, for an Abbe number of 7.1, which doesn't count, since the crystal absorbs at or near those wavelengths.", "Sunlight (AM1.5G) offers 17.1 mA/cm² above the band gap of 1.90 eV, of which a film 500 nm thick on a mirror, with no reflection at its front, absorbs 9.5. With only the radiative loss of a perfect absorber with that gap, a film's efficiency would be 13.9%."]}, "run_times": {"this_property": ["HSE06 single point with band energies (20 atoms, 49 k-points, bands at 2 k-points): 66 s on 32 vCPUs (Intel Xeon).", "r²SCAN+rVV10 single point with independent-particle optics (20 atoms, 49 k-points, 235 bands, k·p interpolation between the k-points): 3.7 min on 4 vCPUs (Intel Xeon).", "r²SCAN+rVV10 single point with independent-particle optics (20 atoms, 49 k-points, 1 k-point for the optics, 81 empty bands): 2.4 min on 4 vCPUs (Intel Xeon).", "Together these used 60 vCPU-minutes."]}}